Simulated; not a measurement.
{"formula": "TiPt", "space_group": "Pmma", "property": "relaxed structure and ground state", "method": {"name": "optB86b-vdW", "program": "VASP 6.6.1", "in_general": "The crystal is relaxed with density functional theory in VASP, a plane-wave PAW code, using optB86b-vdW, a nonlocal van der Waals functional, with spin. DFT starts from a learned potential's guess (PET-MAD or PET-OMat) where that lies near the starting structure, and from the starting structure too where the guess goes far. A few collinear magnetic orders are tried wherever a moment survives, and the relaxation keeps the starting symmetry unless such an order lowers it. All this is at 0 K, for perfectly ordered crystals, without zero-point energy, spin–orbit coupling or a Hubbard U. VASP gives the energies, forces and stresses, and our own optimiser moves the atoms and the cell, with the stress corrected for the finite cutoff."}, "values": {"volume_Å3_per_atom": 15.36, "density_g_per_cm3": 13.13, "formation_energy_eV_per_atom": -0.945, "band_gap_eV": 0.0, "magnetic_order": "none"}, "structure": {"cell": {"a": 4.603, "b": 2.756, "c": 4.845}, "sites": [["Ti", "2e", 0.25, 0, 0.1969], ["Pt", "2f", 0.25, 0.5, 0.6887]], "relaxed_in": "optB86b-vdW", "starting_structure": "a calculated one from the Materials Project", "before_relaxation": {"space_group": "Pmma", "cell": {"a": 4.6, "b": 2.768, "c": 4.85}, "sites": [["Ti", "2e", 0.25, 0, 0.1988], ["Pt", "2f", 0.25, 0.5, 0.6878]]}}, "notes_on_the_results": {"notes": ["Relaxed TiPt: space group Pmma, 4 atoms in the primitive cell, 15.36 Å³ per atom, 13.13 g/cm³", "Neighbours: Ti has 8 Pt (4 at 2.74, 2 at 2.75 and 2 at 2.82 Å) and 4 Ti (2 at 2.76 and 2 at 2.99 Å) [anticuboctahedron]. Pt has 8 Ti (4 at 2.74, 2 at 2.75 and 2 at 2.82 Å) and 4 Pt (2 at 2.76 and 2 at 2.94 Å) [anticuboctahedron].", "Formation energy: −0.945 eV per atom, from ω-Ti (space group P6/mmm; optB86b-vdW puts this form 11 meV per atom lower than hcp Ti) and fcc Pt (space group Fm-3m).", "Magnetism: no moments. No lower state came from starting with parallel or opposed spins. The first, coarse run had moments, which died in the relaxation.", "Band gap (optB86b-vdW): none, so it is a metal. The density of states at the Fermi level, averaged over about 0.1 eV, is 1.00 per eV per atom."]}, "run_times": {"this_calculation": ["VASP, optB86b-vdW single point, 9 runs (light settings): from 35 s (4 atoms, 72 k-points, spin-polarised) to 1.9 min (8 atoms, 192 k-points, spin-polarised) on 16 vCPUs, summing to 10 min.", "The learned potential PET-OMat, finite-difference Hessian to precondition DFT's relaxation, 3 runs (4 atoms): 9 to 11 s each on 4 vCPUs (AMD EPYC), summing to 31 s.", "VASP, optB86b-vdW relaxation, 3 runs (4 atoms, 3 steps): from 2.9 min (320 k-points, spin-polarised) to 4.7 min (1,792 k-points) on 16 vCPUs, summing to 11 min.", "VASP, optB86b-vdW single point with band energies (4 atoms, 672 k-points, bands at 307 k-points): 79 s on 16 vCPUs (AMD EPYC).", "Together these used 6.2 vCPU-hours."]}}